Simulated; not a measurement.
{"formula": "V2WO8", "space_group": "Cm", "property": "shifts of the vibrations at Γ with pressure", "method": {"name": "harmonic modes at Γ, from force constants by perturbation theory in r²SCAN, in cells with 2% less and more volume, with the shape and atoms relaxed", "program": "The DFT code, with our own scripts for the modes and their slopes", "known_error": "In our tests on 14 insulators without moments, half of 62 measured slopes, all under 10 cm⁻¹ per GPa, were met within 0.4, and nine in ten within 1.1."}, "notes": ["A Grüneisen parameter is −d ln ν/d ln V, and a slope is that times the frequency over the bulk modulus, both at zero pressure and 0 K.", "Under 50 cm⁻¹ neither a Grüneisen parameter nor a slope counts as a value, since a small error in the forces can change them much.", "In our tests, two codes' Grüneisen parameters differed by up to 0.15 for lines above 170 cm⁻¹, and mostly by up to 0.4 for those from 90 to 150, and none under 90 was compared. For a line near 90 cm⁻¹ that pressure softens fast, they were −5.9 and −4.4.", "Polar modes are taken at their transverse frequencies.", "The cell's angles change too, so the axes' changes needn't add up to the volume's.", "Wavevectors q are in the reciprocal axes of the conventional cell.", "The values leave out spin–orbit coupling.", "The remaining notes are on the crystal's structure and ground state.", "The gap in r²SCAN is typically 20 to 30% too narrow, by our tests."], "caution": "Some of these results are doubtful; see the notes after them.", "structure": {"cell": {"a": 18.967, "b": 3.665, "c": 4.107, "beta": 90.12}, "sites": [["V", "2a", 0, 0, 0], ["V", "2a", 0.3792, 0, 0.2066], ["W", "2a", 0.1899, 0, 0.0252], ["O", "2a", 0.0007, 0, 0.6158], ["O", "2a", 0.0908, 0, 0.0978], ["O", "2a", 0.1898, 0, 0.6052], ["O", "2a", 0.2884, 0, 0.1023], ["O", "2a", 0.3777, 0, 0.5907], ["O", "2a", 0.4806, 0, 0.0955], ["O", "2a", 0.6894, 0, 0.1147], ["O", "2a", 0.8981, 0, 0.112]], "relaxed_in": "r²SCAN", "starting_structure": "a calculated one from the Alexandria database"}, "values": {"highest_mode_slope_cm-1_per_GPa": -7.5, "highest_mode_gruneisen_parameter": -0.47, "least_gruneisen_parameter_of_modes_from_50_cm-1": -1.69, "modes": [{"frequency_cm-1": 27, "symmetry": "A″", "allowed_in": "Raman and infrared", "gruneisen_parameter": null, "slope_cm-1_per_GPa": null, "kinetic_energy_and_motion": "W 46%, V 30%, O 24%"}, {"frequency_cm-1": 84, "symmetry": "A′", "allowed_in": "Raman and infrared", "gruneisen_parameter": 0.8, "slope_cm-1_per_GPa": 1.1, "kinetic_energy_and_motion": "W 36%, O 34%, V 31%"}, {"frequency_cm-1": 131, "symmetry": "A″", "allowed_in": "Raman and infrared", "gruneisen_parameter": -0.4, "slope_cm-1_per_GPa": -0.9, "kinetic_energy_and_motion": "V 84%, O 16%"}, {"frequency_cm-1": 151, "symmetry": "A′", "allowed_in": "Raman and infrared", "gruneisen_parameter": 1.9, "slope_cm-1_per_GPa": 4.4, "kinetic_energy_and_motion": "O 54%, V 41%"}, {"frequency_cm-1": 180, "symmetry": "A″", "allowed_in": "Raman and infrared", "gruneisen_parameter": -1.19, "slope_cm-1_per_GPa": -3.3, "kinetic_energy_and_motion": "O 89%"}, {"frequency_cm-1": 180, "symmetry": "A′", "allowed_in": "Raman and infrared", "gruneisen_parameter": -1.69, "slope_cm-1_per_GPa": -4.7, "kinetic_energy_and_motion": "O 67%, W 23%"}, {"frequency_cm-1": 218, "symmetry": "A′", "allowed_in": "Raman and infrared", "gruneisen_parameter": 0.63, "slope_cm-1_per_GPa": 2.1, "kinetic_energy_and_motion": "O 84%"}, {"frequency_cm-1": 231, "symmetry": "A′", "allowed_in": "Raman and infrared", "gruneisen_parameter": 1.48, "slope_cm-1_per_GPa": 5.3, "kinetic_energy_and_motion": "O 88%"}, {"frequency_cm-1": 267, "symmetry": "A″", "allowed_in": "Raman and infrared", "gruneisen_parameter": -0.78, "slope_cm-1_per_GPa": -3.2, "kinetic_energy_and_motion": "O 73%, V 27%"}, {"frequency_cm-1": 275, "symmetry": "A″", "allowed_in": "Raman and infrared", "gruneisen_parameter": -0.37, "slope_cm-1_per_GPa": -1.6, "kinetic_energy_and_motion": "O 84%, V 16%"}, {"frequency_cm-1": 275, "symmetry": "A′", "allowed_in": "Raman and infrared", "gruneisen_parameter": 0.73, "slope_cm-1_per_GPa": 3.1, "kinetic_energy_and_motion": "O 84%, V 16%"}, {"frequency_cm-1": 283, "symmetry": "A″", "allowed_in": "Raman and infrared", "gruneisen_parameter": -0.36, "slope_cm-1_per_GPa": -1.6, "kinetic_energy_and_motion": "O 92%"}, {"frequency_cm-1": 301, "symmetry": "A′", "allowed_in": "Raman and infrared", "gruneisen_parameter": 0.05, "slope_cm-1_per_GPa": 0.2, "kinetic_energy_and_motion": "O 83%"}, {"frequency_cm-1": 307, "symmetry": "A″", "allowed_in": "Raman and infrared", "gruneisen_parameter": -0.52, "slope_cm-1_per_GPa": -2.5, "kinetic_energy_and_motion": "O 97%"}, {"frequency_cm-1": 322, "symmetry": "A′", "allowed_in": "Raman and infrared", "gruneisen_parameter": 0.65, "slope_cm-1_per_GPa": 3.2, "kinetic_energy_and_motion": "O 91%"}, {"frequency_cm-1": 329, "symmetry": "A′", "allowed_in": "Raman and infrared", "gruneisen_parameter": 0.12, "slope_cm-1_per_GPa": 0.6, "kinetic_energy_and_motion": "O 89%"}, {"frequency_cm-1": 358, "symmetry": "A′", "allowed_in": "Raman and infrared", "gruneisen_parameter": -0.24, "slope_cm-1_per_GPa": -1.4, "kinetic_energy_and_motion": "O 83%"}, {"frequency_cm-1": 379, "symmetry": "A′", "allowed_in": "Raman and infrared", "gruneisen_parameter": -0.29, "slope_cm-1_per_GPa": -1.7, "kinetic_energy_and_motion": "O 87%"}, {"frequency_cm-1": 409, "symmetry": "A″", "allowed_in": "Raman and infrared", "gruneisen_parameter": 0.8, "slope_cm-1_per_GPa": 5.0, "kinetic_energy_and_motion": "O 96%"}, {"frequency_cm-1": 427, "symmetry": "A′", "allowed_in": "Raman and infrared", "gruneisen_parameter": 0.09, "slope_cm-1_per_GPa": 0.6, "kinetic_energy_and_motion": "O 62%, V 36%"}, {"frequency_cm-1": 436, "symmetry": "A′", "allowed_in": "Raman and infrared", "gruneisen_parameter": 0.06, "slope_cm-1_per_GPa": 0.4, "kinetic_energy_and_motion": "V 54%, O 44%"}, {"frequency_cm-1": 516, "symmetry": "A′", "allowed_in": "Raman and infrared", "gruneisen_parameter": 0.0, "slope_cm-1_per_GPa": 0.0, "kinetic_energy_and_motion": "O 96%"}, {"frequency_cm-1": 534, "symmetry": "A′", "allowed_in": "Raman and infrared", "gruneisen_parameter": 0.06, "slope_cm-1_per_GPa": 0.5, "kinetic_energy_and_motion": "O 57%, V 36%"}, {"frequency_cm-1": 642, "symmetry": "A″", "allowed_in": "Raman and infrared", "gruneisen_parameter": 0.09, "slope_cm-1_per_GPa": 0.9, "kinetic_energy_and_motion": "O 100%"}, {"frequency_cm-1": 645, "symmetry": "A″", "allowed_in": "Raman and infrared", "gruneisen_parameter": 0.81, "slope_cm-1_per_GPa": 8.0, "kinetic_energy_and_motion": "O 99%"}, {"frequency_cm-1": 736, "symmetry": "A′", "allowed_in": "Raman and infrared", "gruneisen_parameter": 0.4, "slope_cm-1_per_GPa": 4.5, "kinetic_energy_and_motion": "O 96%; stretches V–O"}, {"frequency_cm-1": 883, "symmetry": "A′", "allowed_in": "Raman and infrared", "gruneisen_parameter": -0.92, "slope_cm-1_per_GPa": -12.5, "kinetic_energy_and_motion": "O 94%"}, {"frequency_cm-1": 987, "symmetry": "A′", "allowed_in": "Raman and infrared", "gruneisen_parameter": 0.35, "slope_cm-1_per_GPa": 5.3, "kinetic_energy_and_motion": "O 90%; stretches V–O"}, {"frequency_cm-1": 1001, "symmetry": "A′", "allowed_in": "Raman and infrared", "gruneisen_parameter": -0.48, "slope_cm-1_per_GPa": -7.5, "kinetic_energy_and_motion": "O 78%, V 22%; stretches V–O"}, {"frequency_cm-1": 1018, "symmetry": "A′", "allowed_in": "Raman and infrared", "gruneisen_parameter": -0.47, "slope_cm-1_per_GPa": -7.5, "kinetic_energy_and_motion": "O 79%, V 21%; stretches V–O"}], "bulk_modulus_GPa": 65, "percent_change_of_axes_for_1_percent_of_volume": {"a": -0.01, "b": 0.02, "c": 0.99}}, "ground_state": {"method": "r²SCAN", "program": "dft", "energy_above_hull_meV_per_atom": 25, "magnetic_order": "none"}, "notes_on_the_results": {"notes": ["Its harmonic spectrum, by frozen waves, has a mode of 64i cm⁻¹ at q = (0, 1/2, 1/2), so the crystal may distort at 0 K, and all of this is for the undistorted structure."]}, "run_times": {"this_property": ["r²SCAN relaxation in a fixed cell, 9 runs (11 atoms, 240 k-points): from 9 s (5 steps) to 17 s (8 steps) on 16 vCPUs (AMD EPYC), summing to 2.1 min.", "r²SCAN DFPT Γ-point phonons with their ground state, 3 runs (11 atoms, 100 k-points): 18 to 45 s each on 16 vCPUs, summing to 1.7 min.", "Together these used 60 vCPU-minutes."]}}